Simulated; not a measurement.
{"formula": "CrTa2O5N", "space_group": "Pmn2_1", "property": "band gap and magnetic moments under pressure", "method": {"name": "r²SCAN+U (U = 1 eV on Cr), from cells of slightly less and more volume with the shape and atoms relaxed, at 0 K", "program": "dft", "known_error": "In our tests of r²SCAN on nine mostly stiff crystals without moments, the gap's dE/d ln V was on average 1.0 eV from the measured one and its dE/dP 7 meV per GPa, though a soft crystal's error per GPa can be many times that, and those tests say nothing of a magnet's slopes."}, "notes": ["The slopes leave out spin–orbit coupling, which can change them.", "The remaining notes are on the crystal's structure and ground state.", "In our tests on oxides, the gap in r²SCAN with a U missed measured ones by 0.5 eV on average, and was about as often too wide as too narrow.", "r²SCAN+U can choose the wrong magnetic order, or give one to a crystal that really has none."], "caution": "Some of these results are doubtful; see the notes after them.", "values": {"gap_slope_with_pressure_meV_per_GPa": -4.2, "gap_slope_with_log_volume_eV": 1.0, "least_direct_gap_slope_with_log_volume_eV": 0.55, "log_moment_slope_with_log_volume": 0.25, "hydrostatic_bulk_modulus_GPa": 237}, "structure": {"cell": {"a": 9.17, "b": 4.692, "c": 4.696}, "sites": [["Cr", "2a", 0, 0.2483, 0], ["Ta", "4b", 0.1621, 0.7438, 0.4799], ["O", "2a", 0, 0.943, 0.694], ["O", "4b", 0.1678, 0.0529, 0.1956], ["O", "4b", 0.1686, 0.4458, 0.8037], ["N", "2a", 0, 0.5497, 0.3017]], "relaxed_in": "r²SCAN+U (U = 1 eV on Cr)", "starting_structure": "a calculated one from the Alexandria database"}, "ground_state": {"method": "r²SCAN+U", "program": "dft", "energy_above_hull_meV_per_atom": 41, "band_gap_eV": 2.1, "band_gap_with_spin_orbit_eV": 2.1, "magnetic_order": "antiferromagnetic"}, "notes_on_the_results": {"notes": ["With 2% less and more volume (steps of 0.02 in ln V), and the shape and atoms relaxed, in the same magnetic order, the pressure changes by +4.98 and −4.50 GPa, which is a bulk modulus of 237 GPa. Each 1% of volume changes a by 0.22%, b by 0.39% and c by 0.39%.", "The r²SCAN+U gap changes by −24 meV when squeezed and by +16 meV when stretched, so dE/d ln V is 1.00 eV and dE/dP is −4.2 meV per GPa.", "The least direct gap changes by −14 meV when squeezed and by +8 meV when stretched, so its dE/d ln V is 0.55 eV and its dE/dP is −2.3 meV per GPa. The two sides differ, so that slope is rough.", "The integral of the spin density's size, which is 0.35 μB per atom, changes by −0.48% when squeezed and by +0.50% when stretched, so d ln m/d ln V is 0.25.", "A slope of under 1 eV in the volume is within the method's error, so even its sign is unsure."]}, "run_times": {"this_property": ["r²SCAN+U relaxation in a fixed cell, 7 runs (36 atoms, 90 k-points, spin-polarised): from 1.8 min (3 steps) to 4.4 min (6 steps) on 16 vCPUs (AMD EPYC), summing to 20 min.", "r²SCAN+U single point with band energies, 3 runs (36 atoms, 90 k-points, spin-polarised): from 80 s to 96 s (both of those: bands at 63 k-points) on 16 vCPUs (AMD EPYC), summing to 4.5 min.", "Together these used 6.6 vCPU-hours."]}}